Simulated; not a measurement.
{"formula": "ZnWO4", "space_group": "P2/c", "property": "a U for most anions' p and metals' d shells, and the gap", "method": {"name": "ACBN0, starting from the crystal as relaxed in r²SCAN", "program": "Octopus 16.4; Quantum ESPRESSO 7.5", "run_in": "PBEsol+U by ACBN0", "as_run": ["Octopus calculated a U, less its J, for each shell below, from its own orbitals and occupations by ACBN0, self-consistently in PBEsol, without spin or spin–orbit coupling and with no atom moved."], "by_quantity": ["band gap: PBEsol with ACBN0's U's"], "in_general": "ACBN0 gives most anions' p shells and most metals' filled or filling d shells a U, from their Hartree–Fock energy, self-consistently in PBEsol without spin–orbit coupling. Its orbitals aren't orthogonalised, which can change gaps by 1 eV. A magnet starts from its ground state's order, and its orbitals' states aren't searched. On 67 crystals, four magnetic, our tests missed measured gaps by 0.5 eV on average, and by up to 2.4. Octopus calculates the U's and the bands, and Quantum ESPRESSO checks the gap with the same U's. Our own scripts read the gaps from them."}, "notes": ["Octopus calculated a U, less its J, for each shell below, from its own orbitals and occupations by ACBN0, self-consistently in PBEsol, without spin or spin–orbit coupling and with no atom moved.", "The band edges were sought on the k-mesh, and at the ground state's own edges and nearest valleys."], "values": {"band_gap_by_ACBN0_in_eV": 3.54, "mean_U_of_the_most_electronegative_anion's_p_shell_by_ACBN0_in_eV": 5.1}, "structure": {"cell": {"a": 4.675, "b": 5.725, "c": 4.912, "beta": 90.57}, "sites": [["Zn", "2e", 0, 0.1797, 0.25], ["W", "2f", 0.5, 0.683, 0.25], ["O", "4g", 0.2438, 0.124, 0.5969], ["O", "4g", 0.2832, 0.394, 0.0635]], "relaxed_in": "r²SCAN", "starting_structure": "a measured one from the Crystallography Open Database"}, "notes_on_the_results": {"notes": ["Hubbard U: W 5d 0.47, Zn 3d 4.40, O1 2p 5.12 and O2 2p 5.14 eV. No other shell gets one. A state counts towards a U by its share on that shell, so the U is smaller, often by half, where the shell's band mixes with another.", "Band gap: those U's give 3.54 eV (Quantum ESPRESSO, which checks it, gives 3.58 eV). It is indirect, and the least direct one is 3.65 eV. In plain PBEsol, on the same structure, the gap is 2.90 eV."]}, "run_times": {"this_calculation": ["Octopus, PBEsol ACBN0 self-consistent DFT+U ground state with a second run without U (12 atoms, 4×4×4 k-mesh, 28×30×34 real-space grid): 24 min on 16 vCPUs (AMD EPYC)."]}}